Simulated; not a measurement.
{"material": "amorphous Al₅₃Y₂₄Hf₂₃ oxide", "nominal_atomic_percent": {"Al": 20.27, "Hf": 8.8, "O": 61.76, "Y": 9.18}, "how_its_cells_were_made": "The learned potential PET-MAD-S 1.6 cooled 6 melts of about 102 atoms (starting temperature 4000 to 4400 K) at 89 to 97 K/ps, with its pressure corrected to DFT's, to 45% of their starting temperature, and then to 300 K in a few ps. VASP, in r²SCAN+rVV10 without spin, then relaxed each glass's atoms and volume at 0 K. Springs kept the hot anions from pairing. So fast a quench leaves more disorder than a real glass has, and the composition may really crystallise or unmix.", "cell": "Number 4 of 6. One cell's values scatter about the glass's.", "atoms_in_the_cell": {"Al": 21, "Hf": 9, "O": 63, "Y": 9}, "structure": {"method": "A learned potential's quench, last relaxed in r²SCAN+rVV10 by our DFT code.", "cubic_cell_side_angstrom": 10.74, "positions_angstrom": {"Al": [[1.72, 7.23, 2.15], [2.04, 8.01, 9.8], [1.47, 10.6, 8.6], [5.87, 9.77, 4.31], [10.54, 6.52, 4.43], [10.03, 1.76, 4.73], [8.52, 4.49, 5.89], [7.17, 0.17, 7.01], [4.02, 3.96, 5.06], [7.8, 1.88, 9.95], [8.26, 6.09, 0.91], [3.51, 3.76, 8.01], [9.08, 9.8, 8.4], [9.96, 4.03, 10.51], [0.75, 3.87, 6.11], [6.33, 2.05, 5.54], [4.06, 9.98, 0.03], [2.81, 8.36, 4.77], [9.34, 0.89, 1.91], [1.18, 7.13, 6.72], [7.79, 7.05, 3.87]], "Hf": [[4.97, 1.33, 8.75], [1.57, 10.64, 2.82], [9.98, 1.84, 7.78], [10.17, 8.91, 0.66], [4.36, 1.7, 2.66], [4.14, 8.93, 7.33], [5.85, 6.05, 6.58], [1.65, 5.22, 9.58], [4.89, 3.75, 0.3]], "O": [[4.77, 2.34, 4.66], [0.3, 0.9, 1.41], [6.3, 6.47, 4.77], [7.67, 5.53, 7.09], [8.9, 5.47, 4.45], [2.46, 10.1, 7.19], [8.94, 8.79, 9.77], [8.04, 1.22, 0.78], [3.12, 0.26, 9.53], [0.93, 3.83, 0.26], [4.58, 4.53, 6.65], [1.76, 4.15, 7.88], [7.38, 6.44, 10.18], [2.99, 7.44, 6.36], [7.34, 6.11, 2.4], [5.5, 0.09, 2.92], [5.07, 8.58, 0.87], [8.97, 9.88, 1.87], [3.7, 2.8, 9.63], [9.2, 2.84, 9.49], [0.99, 8.03, 5.03], [1.02, 8.84, 1.99], [3.96, 4.9, 3.62], [10.56, 10.44, 7.73], [8.88, 1.86, 3.28], [8.09, 9.37, 7.02], [5.02, 5.58, 0.96], [5.54, 7.45, 7.88], [3.66, 8.57, 9.47], [2.02, 6.82, 0.4], [5.52, 10.31, 7.75], [0.8, 6.01, 3.0], [3.74, 2.11, 7.29], [0.83, 1.49, 9.03], [9.3, 7.86, 4.24], [3.34, 3.07, 1.42], [0.1, 0.25, 4.18], [2.68, 10.08, 4.35], [4.69, 8.93, 5.32], [5.87, 2.94, 1.96], [6.43, 1.86, 7.27], [0.99, 9.38, 9.95], [6.25, 2.73, 9.81], [6.74, 8.55, 3.36], [8.83, 4.4, 1.03], [3.19, 0.19, 1.41], [8.96, 1.1, 6.08], [3.83, 5.17, 9.31], [3.11, 7.6, 3.17], [0.59, 5.66, 5.85], [0.66, 1.96, 6.3], [9.76, 3.73, 6.86], [5.52, 0.23, 10.51], [9.66, 7.12, 1.04], [1.61, 6.94, 8.51], [10.74, 3.37, 4.34], [8.22, 0.63, 8.67], [6.59, 0.29, 5.28], [10.28, 7.8, 7.21], [2.37, 3.59, 5.3], [7.28, 3.47, 5.1], [2.43, 1.74, 3.4], [10.32, 5.41, 9.48]], "Y": [[1.74, 3.96, 3.12], [5.06, 6.7, 2.81], [1.99, 1.78, 0.08], [6.77, 9.97, 1.36], [2.57, 1.19, 5.69], [8.92, 6.76, 8.53], [9.96, 9.42, 5.62], [7.81, 3.75, 2.9], [5.22, 6.97, 10.06]]}}, "density": {"method": "The volume that VASP's r²SCAN+rVV10 gave after the learned potential's quench.", "known_error": "It was 4% from the measured density (root mean square) in 45 oxide glasses and dense films.", "g_per_cm3": 5.34}, "thermal_conductivity": {"method": "Calculated by the harmonic theory of Allen and Feldman, in r²SCAN+rVV10 without spin, by our plane-wave PAW DFT code. That relaxed the cell's atoms again at its volume, to 0.003 eV/Å, and found its force constants by perturbation theory, at 500 eV and Γ. They were interpolated to 4×4×4 wavevectors, with the long-ranged forces of the Born charges. A mode's diffusivity sums its couplings to the others by the heat flux, and we gave that sum's delta function a Gaussian's standard deviation of 1.3 meV, which is four spacings of the lower half of the modes. The modes have Bose–Einstein statistics, and the structure is frozen at every temperature. Anharmonicity, the long free paths of sound waves, any electrons' heat and a film's interfaces are left out.", "known_error": "It usually reads low, and it failed its check on films. For about 55 bulk oxide glasses at room temperature, it gave a median 0.8 of the measured value, and 0.65 to 1.1 for eight in ten. About a quarter of those were measured as diffusivities, which we multiplied by our own heat capacities. For 19 oxide and nitride films the median was 0.8 too, but that range was 0.5 to 1.6, and it predicted the changes between one laboratory's films no better than assuming none. In–Zn and In–Ga–Zn oxides read 0.45 to 0.75, and no oxide of Hf or Zr could be checked. Other temperatures are nearly unchecked, and the cold values can be much lower still, as Si₃N₄'s was at 100 K.", "at_300_k_w_per_m_k": 0.88, "along_x_y_and_z_at_300_k_w_per_m_k": [0.867, 0.865, 0.908], "by_temperature_w_per_m_k": {"100 K": 0.384, "150 K": 0.563, "200 K": 0.702, "250 K": 0.804, "300 K": 0.88, "400 K": 0.977, "500 K": 1.03, "600 K": 1.07}}, "dielectric_response": {"method": "Perturbation theory in r²SCAN+rVV10 by our DFT code, on a shifted 2×2×2 mesh, with the ions' part from the harmonic modes at Γ. One soft mode can dominate that part in a cell.", "known_error": "These weren't themselves checked against measurements. In 356 oxide cells both constants were a median 2% above those of a method in VASP, whose static constant erred by about 25% against measured oxides. That one was 1.6 to 1.8 times too high for five of nine films with much La or Zr, and only 0.4 to 0.6 of the four highest measured constants, those of Nb₂O₅, SrTa₂O₆, LaLuO₃ and a bismuth borate.", "electronic_dielectric_constant": 3.43, "static_dielectric_constant": 12.6, "mean_born_charges_e": {"Al": 2.82, "Hf": 4.54, "O": -2.12, "Y": 3.77}}, "run_times": ["r²SCAN+rVV10 relaxation, perturbation theory with a field and Allen–Feldman sums in our DFT code (102 atoms): 514 s on 16 vCPUs (AMD EPYC)."]}